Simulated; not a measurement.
{"formula": "Mn2Rh9Zn", "space_group": "P4/mmm", "property": "orbital make-up of the electronic states", "method": {"name": "r²SCAN, with Löwdin's projections of the states", "program": "our DFT code", "known_error": "In our tests on 61 crystals, our DFT code and VASP agreed within 0.05 eV on a centre and 1 point on a share nine times in ten, but another choice of orbitals often changes a share by 10 to 60% of itself, and typically moves a centre by 0.1 eV, or by 0.3 for an early metal's d and 0.7 for a metal's p."}, "notes": ["Our DFT code projects the states on free atoms' orbitals, made orthogonal by Löwdin's method, and our own script averages over energy, so counts and shares are approximate.", "A shell's centre is the mean energy of the middle 80% of its filled states, over all its element's atoms, and its marks are the means around their 10% and 90% points. Its count includes its share of the bonds, so a formally empty shell has one too.", "In our tests against measurement (in arXiv:1505.05245 and arXiv:2007.11150), r²SCAN put the d states of Zn and Cd 1.6 to 3.2 eV too high.", "Energies are from the Fermi level, and states are counted down to −12 eV, or −17 for Zn 3d. A shell may have gaps between its marks, so its centre is a mean and needn't be a level. Weight in a distant band can pull a mark far out, and the centre too.", "Densities of states are of both spins, and are converged to about 5%, except beside narrow peaks and in dips. Those at the Fermi level are averaged over about 0.1 eV, so beside a steep edge they take in its tail.", "The rest of the states lies in shells that aren't named, such as most elements' outer s, or in no orbital, as between the atoms. Most metals' empty p shells aren't projected on, so their neighbours' counts and shares take in part of that weight.", "The remaining notes are on the crystal's structure and ground state.", "r²SCAN can give a metal moments that are too large, or that the real one lacks, and can choose the wrong order."], "caution": "The crystal's structure or ground state is in some doubt; see the notes after the results.", "structure": {"cell": {"a": 3.803, "c": 11.355}, "sites": [["Mn", "2g", 0, 0, 0.3321], ["Rh", "1c", 0.5, 0.5, 0], ["Rh", "2e", 0, 0.5, 0.5], ["Rh", "2h", 0.5, 0.5, 0.3339], ["Rh", "4i", 0, 0.5, 0.1675], ["Zn", "1a", 0, 0, 0]], "relaxed_in": "r²SCAN", "starting_structure": "a calculated one from the Alexandria database"}, "values": {"filled_shells": {"Mn 3d": {"electrons_per_atom": 5.5, "centre_eV": -2.76, "lower_mark_eV": -4.8, "upper_mark_eV": -0.7}, "Rh 4d": {"electrons_per_atom": 8.3, "centre_eV": -2.7, "lower_mark_eV": -5.0, "upper_mark_eV": -0.5}, "Zn 3d": {"electrons_per_atom": 10.0, "centre_eV": -7.06, "lower_mark_eV": -7.2, "upper_mark_eV": -6.2}}, "states_at_the_fermi_level_per_eV_per_atom": 1.04, "mean_states_per_eV_per_atom_in_ranges_from_the_fermi_level": {"−1.5 to 0 eV": 1.46, "−0.3 to 0 eV": 1.31, "0 to 0.3 eV": 0.82, "0 to 1.5 eV": 0.77}, "shares_at_the_fermi_level_percent": {"Rh 4d": 82, "Mn 3d": 9, "the rest": 9}, "states_at_the_fermi_level_per_eV_per_atom_of_its_element": {"Mn 3d": 0.54, "Rh 4d": 1.13, "Zn 3d": 0.025}}, "ground_state": {"method": "r²SCAN", "program": "our DFT code", "energy_above_hull_meV_per_atom": 48, "magnetic_order": "antiferromagnetic"}, "notes_on_the_results": {"notes": ["Within 1.5 eV of the Fermi level the density of states, per eV and atom and averaged over about 0.1 eV, is highest (1.63) at −1.10 eV. Within 1.5 eV of the Fermi level it is lowest (0.34) at the upper end of that range.", "The remaining notes are on the crystal's structure and ground state.", "In its magnetic order, a distortion strains the crystal by up to 0.2%, which is averaged out in the structure that is given."]}, "run_times": {"this_property": ["Our DFT code, r²SCAN single point with density of states (24 atoms, 135 k-points, 918-point k-mesh for the density of states, spin-polarised): 1.8 min on 16 vCPUs (AMD EPYC)."]}}